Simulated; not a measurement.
{"material": "amorphous Ge₂₉Sb₁₇Se₃₀Te₂₄", "family": "infrared chalcogenide glasses", "design": {"base": "Se", "second": "Ge", "second_percent": 29, "third": "Sb", "third_percent": 17, "fourth": "Te", "fourth_percent": 24}, "nominal_atomic_percent": {"Ge": 29.0, "Sb": 17.0, "Se": 30.0, "Te": 24.0}, "method": "One cell of this glass, which learned potentials quenched from the melt and DFT then relaxed. One cell's values scatter about the glass's. The melts were cooled under a load, which was chosen to bring six trial glasses near their measured densities. So fast a quench leaves more disorder than a real glass has, and the composition may really crystallise or unmix. VASP then calculated the cells in r²SCAN+rVV10 at one k-point, without spin. A cell counts as relaxed if no force is over 0.15 eV/Å. A learned potential proposes how the ions follow a strain or a field, and directions in which it slides are pinned. That can leave one cell's modulus a fifth too high. The moduli are Voigt's averages, an upper bound. Neighbours are counted within 0.4 Å of the sum of their covalent radii but not across four-membered rings, and their means are over the atoms. The mean bond length averages each kind of bond's median. The formation energy is from the elements' crystals and molecules, whose runs had their own cutoff and k-meshes, with no correction. The electrons' responses are plain r²SCAN's. The spectrum is of independent electrons on a finer mesh, with the empty bands raised by HSE06's shift. Tauc's line is fitted where α is 100,000 to 400,000 per cm. The index is at 1550 nm, from that spectrum alone. The index leaves out the defects' absorption, below the Tauc gap or under 0.25 eV in r²SCAN. A nearly gapless cell's index can be a fifth from the others'.", "check_against_measurements": {"summary": "Against measurements on chalcogenide films and glasses, this method's mean error, and its root-mean-square error in a change, were: density 3% low and 4% (32 cases, and 1 with no value); Young's modulus 14% low and 20% (32 cases); index 7% high and 11% (18 cases); dielectric constant κ 4% high and 24% (8 cases, and 2 with no value); Tauc gap 22% low and 29% (27 cases). Over amorphous materials of all sorts, they were 1% high and 2% for 50 bond lengths, and 1% high and 13% for 53 coordination numbers. Between like materials the Tauc gap did no better than predicting no change. There were too few cases to judge dielectric constant κ. No formation energy or thermal conductivity was compared.", "properties": {"density": {"bar": "met", "least_change_taken_as_resolved": "10%"}, "Young's modulus": {"bar": "missed, with an error in a change of 20%, against a bar of 13% and 44% for predicting no change", "least_change_taken_as_resolved": "22%"}, "refractive index": {"bar": "missed, with an error in a change of 11%, against a bar of 3.5% and 22% for predicting no change", "least_change_taken_as_resolved": "13%"}, "mean bond length": {"bar": "missed, with an error in a change of 2.7% among films, against a bar of 2% and 22% for predicting no change", "least_change_taken_as_resolved": "4%"}, "mean coordination number": {"bar": "missed, with an error in a change of 13% (15% among films), against a bar of 10% and 69% for predicting no change", "least_change_taken_as_resolved": "17%"}}, "failed": {"Tauc gap, between like materials": "an error in a change of 29%, against a bar of 9% and 24% for predicting no change"}}, "atoms_in_the_cell": {"Ge": 28, "Sb": 16, "Se": 29, "Te": 23}, "density_g_per_cm3": 5.307, "youngs_modulus_gpa": 23.21, "mean_coordination": 2.792, "mean_bond_length_angstrom": 2.666, "formation_energy_ev_per_atom": -0.057, "bulk_modulus_gpa": 18.233, "shear_modulus_gpa": 9.011, "failures": [], "structure_from_the_learned_potential": {"cubic_cell_side_angstrom": 14.104, "positions_angstrom": {"Ge": [[0.001, 5.484, 5.672], [13.052, 3.299, 8.383], [9.975, 13.853, 12.512], [8.08, 7.829, 10.495], [2.676, 1.389, 12.003], [4.449, 2.207, 0.835], [8.031, 6.472, 5.651], [11.341, 10.982, 4.895], [2.671, 10.318, 10.286], [12.71, 2.228, 11.941], [0.814, 5.248, 11.606], [0.591, 9.662, 3.295], [3.147, 9.291, 1.03], [3.368, 11.748, 6.277], [11.395, 6.108, 11.266], [2.062, 3.957, 9.747], [9.912, 7.761, 0.096], [0.148, 1.432, 4.888], [6.012, 3.868, 4.057], [10.749, 9.81, 11.403], [6.458, 0.527, 5.274], [3.045, 6.825, 0.538], [9.816, 0.633, 10.133], [5.745, 8.394, 2.921], [4.157, 6.284, 6.118], [1.262, 5.288, 3.471], [3.248, 14.091, 8.862], [4.377, 8.183, 11.07]], "Sb": [[12.198, 0.073, 1.626], [2.922, 1.705, 3.028], [5.742, 4.903, 11.711], [8.201, 0.807, 1.395], [13.882, 12.253, 12.075], [0.775, 3.34, 1.584], [9.68, 4.605, 2.027], [9.895, 8.2, 2.824], [2.817, 12.562, 0.151], [7.798, 11.211, 4.707], [9.603, 13.094, 8.031], [10.003, 2.822, 6.789], [3.106, 12.889, 3.073], [6.514, 12.957, 10.979], [1.338, 7.865, 8.348], [11.795, 11.27, 8.742]], "Se": [[11.638, 6.163, 2.538], [7.893, 13.021, 13.393], [9.23, 5.543, 13.716], [6.233, 4.78, 6.366], [3.665, 9.889, 3.294], [8.512, 11.641, 9.934], [9.651, 9.665, 5.921], [6.304, 9.01, 9.602], [7.974, 5.489, 10.467], [0.983, 10.447, 0.855], [3.675, 5.626, 3.714], [13.118, 11.344, 6.424], [3.928, 2.17, 9.806], [10.39, 1.683, 13.911], [4.624, 0.386, 13.38], [0.241, 9.73, 9.844], [7.634, 10.07, 2.386], [13.192, 4.385, 13.12], [14.067, 7.851, 6.116], [8.549, 9.109, 12.598], [4.481, 2.06, 5.179], [3.28, 9.779, 7.912], [7.777, 6.145, 3.1], [0.359, 2.035, 10.135], [12.821, 13.337, 9.983], [2.611, 12.857, 10.817], [5.582, 7.139, 13.031], [12.081, 10.021, 2.824], [13.45, 5.956, 9.759]], "Te": [[3.024, 3.808, 13.415], [4.196, 5.874, 9.522], [12.467, 2.61, 3.057], [10.693, 3.104, 9.994], [1.482, 13.583, 7.089], [5.33, 12.968, 7.827], [1.599, 3.904, 6.996], [7.326, 1.439, 10.295], [12.198, 1.016, 6.779], [0.577, 7.265, 1.956], [6.036, 13.347, 2.908], [0.224, 0.557, 13.778], [12.243, 8.137, 13.029], [8.452, 2.302, 4.225], [0.046, 13.128, 3.567], [4.857, 10.677, 13.706], [9.983, 13.092, 4.201], [6.844, 3.142, 0.553], [10.352, 7.893, 9.254], [1.643, 7.562, 12.464], [11.372, 11.87, 13.523], [11.48, 5.171, 6.307], [6.063, 8.4, 5.618]]}}, "structure_relaxed_by_dft": {"cubic_cell_side_angstrom": 14.229, "positions_angstrom": {"Ge": [[0.015, 5.483, 5.749], [13.281, 3.418, 8.577], [10.079, 14.098, 12.721], [8.013, 7.999, 10.692], [2.796, 1.133, 11.844], [4.375, 2.214, 0.559], [8.208, 6.345, 5.864], [11.477, 11.148, 4.942], [2.716, 10.095, 9.999], [12.737, 2.429, 12.115], [0.625, 5.5, 11.51], [0.642, 9.708, 3.447], [3.263, 9.129, 1.108], [2.669, 11.658, 6.025], [11.337, 6.336, 11.37], [2.28, 4.148, 10.106], [9.985, 7.949, 0.146], [0.262, 1.317, 5.061], [6.062, 4.02, 3.964], [10.677, 10.051, 11.505], [6.191, 0.728, 5.433], [3.219, 6.619, 0.393], [9.912, 0.677, 10.302], [6.044, 8.426, 2.982], [4.368, 6.343, 6.235], [1.464, 5.443, 3.676], [3.42, 13.812, 8.702], [4.272, 8.47, 11.525]], "Sb": [[12.416, 0.209, 1.697], [2.936, 1.502, 2.777], [5.655, 4.948, 11.763], [8.122, 1.125, 1.432], [13.94, 12.361, 12.42], [0.998, 3.532, 1.815], [9.912, 4.72, 2.103], [10.165, 8.311, 2.905], [2.974, 12.54, 0.2], [7.924, 11.352, 4.791], [9.87, 13.379, 8.123], [10.174, 2.835, 6.907], [3.341, 12.644, 3.182], [6.748, 12.903, 11.07], [1.153, 7.837, 8.301], [11.934, 11.452, 8.904]], "Se": [[11.873, 6.325, 2.493], [8.038, 13.022, 13.385], [9.286, 5.697, 13.983], [6.335, 4.668, 6.427], [3.874, 9.875, 3.374], [8.502, 11.659, 9.591], [9.802, 9.817, 5.975], [6.262, 9.307, 9.956], [7.939, 5.656, 10.658], [1.179, 10.448, 0.948], [3.865, 5.867, 3.761], [13.229, 11.377, 6.541], [4.081, 1.62, 9.684], [10.278, 1.85, 14.125], [4.763, 0.312, 13.398], [0.256, 9.828, 9.781], [7.766, 10.215, 2.465], [13.285, 4.625, 13.143], [14.037, 7.879, 6.053], [8.531, 9.238, 12.802], [4.25, 2.298, 4.904], [3.141, 9.644, 7.603], [8.053, 6.215, 3.296], [0.31, 2.246, 10.386], [13.028, 13.449, 10.253], [3.084, 12.429, 10.645], [5.607, 6.863, 13.5], [12.296, 10.145, 2.883], [13.288, 6.218, 9.776]], "Te": [[2.878, 3.614, 13.117], [4.103, 6.297, 9.728], [12.831, 2.735, 3.089], [10.701, 3.164, 9.947], [1.24, 13.611, 7.345], [5.067, 12.649, 7.056], [1.592, 4.146, 7.358], [7.377, 1.287, 10.308], [12.402, 1.109, 6.947], [0.684, 7.352, 2.122], [6.075, 13.514, 3.131], [0.222, 0.621, 13.847], [12.271, 8.345, 13.119], [8.448, 2.262, 4.127], [14.169, 13.24, 3.606], [4.942, 10.625, 13.863], [10.082, 13.219, 4.155], [6.655, 3.456, 0.666], [10.275, 8.144, 9.414], [1.596, 7.664, 12.664], [11.451, 12.078, 13.794], [11.528, 5.202, 6.254], [6.326, 8.388, 5.738]]}}, "run_times": ["melt and quench on a learned NEP in LAMMPS, and an anneal on PET-MAD-S 1.6, 6 runs (96 to 104 atoms): 1,001 to 1,890 s each on 4 vCPUs (AMD EPYC).", "r²SCAN+rVV10 relaxation in VASP, 6 runs (96 to 104 atoms): 545 to 997 s each on 16 vCPUs (AMD EPYC).", "r²SCAN response to a field in VASP, 4 runs (96 to 104 atoms): 1,821 to 3,554 s each on 16 vCPUs (AMD EPYC).", "r²SCAN+rVV10 force constants in VASP, 4 runs (96 to 104 atoms): 467 to 768 s each on 16 vCPUs (AMD EPYC, Intel Xeon).", "r²SCAN+rVV10 elastic constants in VASP, 6 runs (96 to 104 atoms): 756 to 1,516 s each on 16 vCPUs (AMD EPYC, Intel Xeon).", "HSE06 levels in VASP, 4 runs (96 to 104 atoms): 196 to 276 s each on 16 vCPUs (AMD EPYC).", "r²SCAN optical spectrum in VASP, 4 runs (96 to 104 atoms): 477 to 644 s each on 16 vCPUs (AMD EPYC)."]}